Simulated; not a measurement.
{"material": "amorphous Si₇₆B₂₄ oxide", "nominal_atomic_percent": {"B": 8.33, "O": 65.28, "Si": 26.39}, "how_its_cells_were_made": "The learned potential PET-MAD-S 1.6 cooled 6 melts of about 98 atoms (starting temperature 4500 K) at 120 K/ps, with its pressure corrected to DFT's, to 45% of their starting temperature, and then to 300 K in a few ps. VASP, in r²SCAN+rVV10 without spin, then relaxed each glass's atoms and volume at 0 K. Springs kept the hot anions from pairing. So fast a quench leaves more disorder than a real glass has, and the composition may really crystallise or unmix.", "cell": "Number 6 of 6. One cell's values scatter about the glass's.", "atoms_in_the_cell": {"B": 8, "O": 64, "Si": 26}, "structure": {"method": "A learned potential's quench, last relaxed in r²SCAN+rVV10 by our DFT code.", "cubic_cell_side_angstrom": 11.371, "positions_angstrom": {"B": [[10.66, 3.98, 5.72], [5.28, 1.25, 1.72], [3.6, 3.8, 6.68], [9.86, 10.7, 9.15], [0.11, 9.07, 2.07], [6.69, 9.4, 5.51], [1.61, 0.93, 3.25], [4.05, 1.47, 6.02]], "O": [[7.73, 2.55, 10.4], [10.55, 9.86, 9.98], [9.72, 7.55, 4.08], [7.14, 6.37, 7.22], [0.42, 0.47, 11.11], [5.14, 0.81, 5.56], [4.69, 6.1, 1.28], [0.6, 7.58, 5.31], [0.01, 3.78, 6.88], [10.19, 10.74, 5.36], [7.35, 8.22, 5.31], [3.37, 4.0, 1.63], [9.93, 10.42, 7.82], [3.47, 9.71, 7.53], [5.81, 3.85, 0.48], [9.49, 7.02, 6.47], [5.69, 0.98, 3.0], [11.22, 1.18, 7.06], [0.68, 0.69, 4.2], [9.22, 0.45, 9.65], [9.49, 10.63, 0.83], [3.97, 1.52, 1.39], [4.87, 5.68, 3.99], [3.45, 3.56, 8.02], [5.18, 2.56, 9.74], [5.57, 4.94, 8.6], [7.71, 9.24, 10.78], [7.94, 5.64, 4.78], [6.88, 5.38, 2.43], [1.09, 10.33, 6.7], [3.45, 5.06, 6.19], [5.89, 7.82, 2.8], [9.63, 1.02, 3.38], [0.56, 9.58, 0.89], [7.56, 1.58, 4.82], [3.96, 2.82, 5.81], [10.94, 9.94, 3.01], [6.78, 10.42, 4.58], [3.76, 4.69, 10.47], [0.75, 2.4, 9.17], [4.83, 7.43, 7.79], [10.75, 5.19, 5.07], [5.93, 9.59, 6.62], [8.42, 3.44, 3.21], [11.29, 7.71, 2.11], [1.85, 2.2, 2.84], [6.99, 10.02, 1.8], [4.39, 9.86, 2.55], [6.48, 7.13, 9.76], [10.3, 2.51, 11.01], [9.6, 2.75, 8.51], [6.18, 1.28, 0.67], [9.42, 5.71, 2.4], [5.33, 8.68, 0.33], [1.7, 2.6, 0.25], [8.79, 8.17, 1.59], [3.32, 7.52, 5.28], [3.02, 0.81, 6.63], [2.19, 5.96, 3.9], [9.88, 2.94, 5.27], [5.55, 9.52, 9.2], [3.16, 10.25, 4.95], [2.28, 11.25, 2.68], [2.06, 8.67, 3.25]], "Si": [[2.67, 10.6, 6.46], [9.16, 2.06, 9.91], [10.93, 10.51, 0.04], [6.01, 6.46, 8.35], [1.92, 7.51, 4.39], [6.23, 2.53, 11.0], [4.4, 4.67, 0.59], [11.1, 2.54, 7.9], [7.95, 6.84, 5.92], [2.71, 2.54, 1.51], [0.47, 2.04, 10.74], [8.89, 2.24, 4.17], [10.55, 6.8, 5.27], [10.66, 11.25, 3.92], [9.78, 7.28, 2.5], [4.46, 3.93, 9.21], [5.57, 6.25, 2.64], [6.26, 8.64, 10.36], [3.55, 5.93, 4.86], [5.64, 9.11, 1.87], [4.92, 9.06, 7.76], [6.31, 0.61, 4.46], [8.2, 5.04, 3.27], [3.01, 10.0, 3.37], [10.98, 11.0, 6.75], [8.27, 9.56, 0.91]]}}, "density": {"method": "The volume that VASP's r²SCAN+rVV10 gave after the learned potential's quench.", "known_error": "It was 4% from the measured density (root mean square) in 45 oxide glasses and dense films.", "g_per_cm3": 2.08}, "thermal_conductivity": {"method": "Calculated by the harmonic theory of Allen and Feldman, in r²SCAN+rVV10 without spin, by our plane-wave PAW DFT code. That relaxed the cell's atoms again at its volume, to 0.003 eV/Å, and found its force constants by perturbation theory, at 500 eV and Γ. They were interpolated to 4×4×4 wavevectors, with the long-ranged forces of the Born charges. A mode's diffusivity sums its couplings to the others by the heat flux, and we gave that sum's delta function a Gaussian's standard deviation of 1.7 meV, which is four spacings of the lower half of the modes. The modes have Bose–Einstein statistics, and the structure is frozen at every temperature. Anharmonicity, the long free paths of sound waves, any electrons' heat and a film's interfaces are left out.", "known_error": "It usually reads low, and it failed its check on films. For about 55 bulk oxide glasses at room temperature, it gave a median 0.8 of the measured value, and 0.65 to 1.1 for eight in ten. About a quarter of those were measured as diffusivities, which we multiplied by our own heat capacities. For 19 oxide and nitride films the median was 0.8 too, but that range was 0.5 to 1.6, and it predicted the changes between one laboratory's films no better than assuming none. In–Zn and In–Ga–Zn oxides read 0.45 to 0.75, and no oxide of Hf or Zr could be checked. Other temperatures are nearly unchecked, and the cold values can be much lower still, as Si₃N₄'s was at 100 K.", "at_300_k_w_per_m_k": 0.808, "along_x_y_and_z_at_300_k_w_per_m_k": [0.799, 0.724, 0.9], "by_temperature_w_per_m_k": {"100 K": 0.406, "150 K": 0.557, "200 K": 0.665, "250 K": 0.745, "300 K": 0.808, "400 K": 0.896, "500 K": 0.953, "600 K": 0.991}}, "dielectric_response": {"method": "Perturbation theory in r²SCAN+rVV10 by our DFT code, on a shifted 2×2×2 mesh, with the ions' part from the harmonic modes at Γ. One soft mode can dominate that part in a cell.", "known_error": "These weren't themselves checked against measurements. In 356 oxide cells both constants were a median 2% above those of a method in VASP, whose static constant erred by about 25% against measured oxides. That one was 1.6 to 1.8 times too high for five of nine films with much La or Zr, and only 0.4 to 0.6 of the four highest measured constants, those of Nb₂O₅, SrTa₂O₆, LaLuO₃ and a bismuth borate.", "electronic_dielectric_constant": 2.09, "static_dielectric_constant": 3.56, "mean_born_charges_e": {"B": 2.24, "O": -1.56, "Si": 3.16}}, "run_times": ["r²SCAN+rVV10 relaxation, perturbation theory with a field and Allen–Feldman sums in our DFT code (98 atoms): 584 s on 16 vCPUs (AMD EPYC)."]}